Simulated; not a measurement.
{"molecule": "ZrBr4", "what": "How zirconium tetrabromide ionises, takes up an electron and breaks into ions, in the gas", "formula": "Br4Zr", "about": "Each species is calculated as one molecule in vacuum, in its lowest form found. Molecules are chosen to fill series, and some have never been made.", "series": ["The ions of MBr4, in the gas", "The ions of ZrBr3X, in the gas", "The ions of ZrX4, in the gas", "The ions of ZrCl₄₋ₙBrₙ, in the gas", "The ions of ZrBrₙ, in the gas", "Ions by the loss of Br from MBr4, in the gas", "Ions by the loss of Br from ZrBr3X, in the gas", "Ions by the loss of X from ZrBr3X, in the gas", "Ions by the loss of X from ZrX4, in the gas", "Ions by the loss of Br from ZrCl₄₋ₙBrₙ, in the gas", "Ions by the loss of Br from ZrBrₙ, in the gas"], "method": {"program": "PySCF 2.15.1, with density fitting. Our own code converges most of its orbitals, by direct minimisation, moves the atoms, and does some of its sums in a faster order.", "structures": "Relaxed in ωB97X-D3(BJ) and def2-TZVP (def2-SVP on C and H past 12 atoms), with core potentials beyond Kr, and with diffuse s and p functions for an anion. Differences of its forces gave the harmonic vibrations. Hirshfeld's charges and spins rest on spherical, spin-restricted Hartree–Fock atoms in their ground configurations, with fractional fillings.", "search": "A neutral's shapes, conformers and spins were searched with the learned potential OrbMol-v2, and then with DFT. Each ion was relaxed in its likely spins, first in def2-SVP, from the neutral's structure, from forms that the potential proposed and, with up to 8 atoms, from stretched and bent ones. It's the lowest form that any start reached, even if its bonds changed. Other isomers weren't searched for, and may lie lower.", "energies": "Differences of single points on those structures, with all electrons and scalar relativity (X2C), in x2c-TZVPPall with diffuse s, p and d functions (on H, x2c-TZVPall with a diffuse s). Each electronic state is the lowest found in ωB97X-D3(BJ), and the other methods start from it. Open shells are unrestricted, and so is a singlet where that was found to lower it. The main method is ωB97M-V, whose VV10 term is added after convergence, and B2GP-PLYP is a double hybrid. Each species has the spin that is lowest in ωB97M-V, unless all three other functionals put another lower. PBE0, and r²SCAN more so, tend to spread a hole or an extra electron too widely, which makes such ions too stable. An anion counts only if it holds its electron, in ωB97M-V and at its own structure, since the energy of one that doesn't depends on the basis.", "CCSD(T)": "On BHandHLYP's determinant of the same state, in x2c-QZVPPall with diffuse s to f functions (on H, x2c-TZVPPall with diffuse s and p). The empty orbitals are cut to the natural ones with fillings over about 10⁻⁴, and MP2 adds the rest. The valence is correlated, with the outer core of groups 1 to 12 and the filled d shell of groups 13 and 14. It isn't extrapolated to a complete basis.", "shared_terms": "Every method's value includes the same spin–orbit shift, from two-component X2C with Boettger's screening, in a split-valence basis, with 30% exact and 70% non-collinear Slater exchange, whose spin part is scaled where a transition metal's spin would otherwise change. In tests that scaling itself lowered a state by up to 0.14 eV (2% of an ionisation energy), and which states had it isn't recorded. The shift can also miss much of a degenerate level's lowering, which matters most in small radicals of heavy metals. Adiabatic values and thresholds are for 0 K, with the same unscaled zero-point energies. Vertical ones have none. An affinity is positive where the anion lies below the neutral.", "neutrals_whose_search_was_refined_in_PBE0-D3(BJ)_in_dft": ["ZrBr4", "ZrBr3"]}, "checks_against_measurements": ["On 24 measured vertical ionisation energies of transition metals' compounds (d⁰ and d¹⁰ halides and oxides, metallocenes and two carbonyls), ωB97M-V is off by a mean of 0.22 eV (2.3%), which passes the limit of 5% that was set beforehand, as do its trends. Its mean signed error is -0.7%, and its largest is 0.64 eV. Its differences between related molecules are 32% off, and 27 of the 30 that are clearly not zero have the right sign. The other methods' mean errors are PBE0-D3(BJ) 3.5% on 24, r²SCAN-D4 4.2% on 24, B2GP-PLYP-D3(BJ) 4.2% on 24, CCSD(T) 1.6% on 16.", "On 23 measured adiabatic ionisation energies of transition metals' compounds (small oxides, carbonyls, Cp compounds and three monofluorides), ωB97M-V is off by a mean of 0.22 eV (2.9%), which passes the limit of 5% that was set beforehand, as do its trends. It had no case like this one, so this counts as unchecked.", "On 36 measured adiabatic electron affinities of transition metals' compounds (mostly oxides and carbonyls, with only two halides), ωB97M-V is off by a mean of 0.20 eV (9.8%), which passes the limit of 12% that was set beforehand, as do its trends. It had no case like this one, so this counts as unchecked.", "On 14 measured vertical detachment energies (two thirds of them of metal halides' closed-shell anions), ωB97M-V is off by a mean of 0.13 eV (2.7%), but that is too few to judge. It gave no value for 1 more. Its mean signed error is -2.0%, and its largest is 0.22 eV. Its differences between related molecules are 17% off, and 5 of the 5 that are clearly not zero have the right sign. The other methods' mean errors are PBE0-D3(BJ) 11.1% on 14, r²SCAN-D4 15.0% on 14, B2GP-PLYP-D3(BJ) 5.4% on 14, CCSD(T) 1.2% on 14.", "On 16 measured thresholds of dissociative ionisation (of halomethanes, three hydrides and three carbonyls), ωB97M-V is off by a mean of 0.25 eV (2.1%), which passes the limit of 3% that was set beforehand, as do its trends. It had no case like this one, so this counts as unchecked.", "Vertical affinities and the other thresholds have no check of their own."], "check_of_the_search": "120 of these molecules, of up to 25 atoms, were drawn at random and calculated again from other starts, with twice the search. Of 63 main-group ones, 59 kept their ionisation energies and adiabatic affinity within 0.05 eV (about 0.5% of an ionisation energy), and in 1 a value changed by over 0.2 eV or only one search found the ion. Of 57 with a transition metal, 54 kept their ionisation energies and adiabatic affinity within 0.05 eV (about 0.5% of an ionisation energy), and in none a value changed by over 0.2 eV or only one search found the ion.", "check_in_a_second_code": "Psi4 1.11 repeated ωB97M-V's single points for 56 small molecules drawn at random, from its own first guess and with no search for the electronic state. Of 99 adiabatic ionisation energies and affinities, 88 agree within 0.02 eV (about 0.2% of an ionisation energy, or 1% of an affinity), and 9 differ by over 0.1 eV. In 8 of those Psi4's total energies are the higher, as they would be if it stopped in a higher state. The median difference is 0.3 meV. ", "doubts": ["Some of these results are doubtful; see the notes after them."], "ionisation": {"vertical_ionisation_energy": {"eV": {"ωB97M-V": 10.86, "PBE0-D3(BJ)": 10.39, "r²SCAN-D4": 10.16, "B2GP-PLYP-D3(BJ)": 10.66, "CCSD(T)": 10.84}, "agreement": "They agree on its sign, and span 0.70 eV (6% of ωB97M-V's).", "of_which_eV": {"spin–orbit": -0.12}}, "adiabatic_ionisation_energy": {"eV": {"ωB97M-V": 10.37, "PBE0-D3(BJ)": 10.21, "r²SCAN-D4": 10.2, "B2GP-PLYP-D3(BJ)": 10.35, "CCSD(T)": 10.45}, "agreement": "They agree on its sign, and span 0.25 eV (2% of ωB97M-V's).", "of_which_eV": {"zero-point": 0.0, "spin–orbit": -0.02}}, "the_ion's_relaxation_from_the_neutral's_structure_in_ωB97M-V_eV": -0.59, "the_orbital_that_is_emptied_in_ωB97M-V": {"percent_on": {"Br 4p": 100}, "rms_radius_Å": 2.6, "without_that_electron_it_is_a": "doublet"}}, "attachment": {"vertical_electron_affinity": {"eV": {"ωB97M-V": 1.46, "PBE0-D3(BJ)": 1.35, "r²SCAN-D4": 1.19, "B2GP-PLYP-D3(BJ)": 1.2, "CCSD(T)": 1.28}, "agreement": "They agree on its sign, and span 0.27 eV (18% of ωB97M-V's).", "of_which_eV": {"spin–orbit": -0.01}}, "adiabatic_electron_affinity": {"eV": {"ωB97M-V": 1.93, "PBE0-D3(BJ)": 1.78, "r²SCAN-D4": 1.69, "B2GP-PLYP-D3(BJ)": 1.67, "CCSD(T)": 1.78}, "agreement": "They agree on its sign, and span 0.26 eV (13% of ωB97M-V's).", "of_which_eV": {"zero-point": 0.02, "spin–orbit": 0.0}}, "anion's_vertical_detachment_energy": {"eV": {"ωB97M-V": 2.34, "PBE0-D3(BJ)": 2.19, "r²SCAN-D4": 2.04, "B2GP-PLYP-D3(BJ)": 2.06, "CCSD(T)": 2.14}, "agreement": "They agree on its sign, and span 0.30 eV (13% of ωB97M-V's).", "of_which_eV": {"spin–orbit": -0.01}}, "the_ion's_relaxation_from_the_neutral's_structure_in_ωB97M-V_eV": -0.45, "the_extra_electron's_orbital_in_the_relaxed_anion_in_ωB97M-V": {"percent_on": {"Zr 4d": 71, "Br 4p": 18, "beyond the free atoms' filled and partly filled shells": 8}, "rms_radius_Å": 1.7, "without_that_electron_it_is_a": "singlet"}}, "breaking": {"a_threshold_is": "The least energy that an electron has to bring, for two parts at rest in their lowest forms. An ion can appear later than that, since no barrier or rate of breaking is calculated, and attachment happens only at the molecule's resonances, which aren't calculated either. A negative threshold means that the step gives out energy. To break a bond into neutrals or an ion pair, an electron usually has to excite the molecule first, which can take several eV more than the energy given. Only the breaks that are listed were calculated, and another, such as one within a ligand or the loss of H2 or HX, may need less.", "breaks": [{"parts": [{"species": "ZrBr3", "name": "zirconium tribromide", "spins": {"ZrBr3": "doublet", "ZrBr3⁺": "singlet", "ZrBr3⁻": "triplet"}, "in_ωB97M-V_eV": {"adiabatic ionisation energy": 7.75, "adiabatic electron affinity": 1.55}}, {"species": "Br", "name": "bromine atom", "spins": {"Br": "doublet", "Br⁺": "triplet", "Br⁻": "singlet"}, "in_ωB97M-V_eV": {"adiabatic ionisation energy": 11.71, "adiabatic electron affinity": 3.23}}], "thresholds": [{"bond dissociation energy at 0 K": "ZrBr4 → ZrBr3 + Br", "eV": {"ωB97M-V": 4.06, "PBE0-D3(BJ)": 4.2, "r²SCAN-D4": 4.28, "B2GP-PLYP-D3(BJ)": 4.33, "CCSD(T)": 4.19}, "agreement": "They agree on its sign, and span 0.27 eV (7% of ωB97M-V's).", "of_which_eV": {"zero-point": -0.03, "spin–orbit": -0.15}}, {"dissociative ionisation": "e⁻ + ZrBr4 → ZrBr3⁺ + Br + 2 e⁻", "eV": {"ωB97M-V": 11.81, "PBE0-D3(BJ)": 11.82, "r²SCAN-D4": 11.87, "B2GP-PLYP-D3(BJ)": 11.92, "CCSD(T)": 11.89}, "agreement": "They agree on its sign, and span 0.11 eV (1% of ωB97M-V's).", "of_which_eV": {"zero-point": -0.02, "spin–orbit": -0.15}, "dissociation_energy_of_ZrBr4⁺_into_these_in_ωB97M-V_eV": 1.44}, {"dissociative ionisation": "e⁻ + ZrBr4 → ZrBr3 + Br⁺ + 2 e⁻", "eV": {"ωB97M-V": 15.77, "PBE0-D3(BJ)": 15.95, "r²SCAN-D4": 16.09, "B2GP-PLYP-D3(BJ)": 16.0, "CCSD(T)": 15.86}, "agreement": "They agree on its sign, and span 0.32 eV (2% of ωB97M-V's).", "of_which_eV": {"zero-point": -0.03, "spin–orbit": -0.2}, "dissociation_energy_of_ZrBr4⁺_into_these_in_ωB97M-V_eV": 5.4}, {"dissociative attachment": "e⁻ + ZrBr4 → ZrBr3⁻ + Br", "eV": {"ωB97M-V": 2.51, "PBE0-D3(BJ)": 2.68, "r²SCAN-D4": 2.8, "B2GP-PLYP-D3(BJ)": 2.92, "CCSD(T)": 2.71}, "agreement": "They agree on its sign, and span 0.41 eV (16% of ωB97M-V's).", "of_which_eV": {"zero-point": -0.05, "spin–orbit": -0.15}, "dissociation_energy_of_ZrBr4⁻_into_these_in_ωB97M-V_eV": 4.44}, {"dissociative attachment": "e⁻ + ZrBr4 → ZrBr3 + Br⁻", "eV": {"ωB97M-V": 0.83, "PBE0-D3(BJ)": 0.93, "r²SCAN-D4": 0.95, "B2GP-PLYP-D3(BJ)": 1.09, "CCSD(T)": 0.93}, "agreement": "They agree on its sign, and span 0.26 eV (31% of ωB97M-V's).", "of_which_eV": {"zero-point": -0.03, "spin–orbit": 0.01}, "dissociation_energy_of_ZrBr4⁻_into_these_in_ωB97M-V_eV": 2.76}, {"ion pair": "e⁻ + ZrBr4 → ZrBr3⁺ + Br⁻ + e⁻", "eV": {"ωB97M-V": 8.58, "PBE0-D3(BJ)": 8.56, "r²SCAN-D4": 8.54, "B2GP-PLYP-D3(BJ)": 8.68, "CCSD(T)": 8.63}, "agreement": "They agree on its sign, and span 0.14 eV (2% of ωB97M-V's).", "of_which_eV": {"zero-point": -0.02, "spin–orbit": 0.0}}]}], "notes": ["In ωB97M-V the lowest dissociative ionisation here is e⁻ + ZrBr4 → ZrBr3⁺ + Br + 2 e⁻, at 11.81 eV. It's the lowest in the other methods too.", "In ωB97M-V the lowest dissociative attachment here is e⁻ + ZrBr4 → ZrBr3 + Br⁻, at 0.83 eV. It's the lowest in the other methods too."]}, "structures": [{"species": "ZrBr4", "spin": "singlet", "in_ωB97X-D3(BJ)": {"parts": [{"part": "Zr", "count": 1, "Hirshfeld_charge_e": 0.5}, {"part": "Br", "count": 4, "distances_Å": {"Zr–Br": 2.452}, "Hirshfeld_charge_e": -0.12}], "angles_degrees": {"Br–Zr–Br": [109, 110]}, "zero_point_energy_eV": 0.099, "harmonic_wavenumbers_cm⁻¹": "60 61 72 72 73 244 337 337 337", "atoms_Å": "Zr 0.000 0.000 0.000; Br -1.625 -1.151 -1.430; Br 2.197 -0.006 -1.089; Br -0.725 2.313 0.366; Br 0.158 -1.159 2.155"}}, {"species": "ZrBr4⁺", "spin": "doublet", "⟨S²⟩_in_ωB97M-V": 0.76, "starts_relaxed": {"by the learned potential": 20, "by DFT": 8}, "in_ωB97X-D3(BJ)": {"parts": [{"part": "Zr", "count": 1, "Hirshfeld_charge_e": 0.65, "Hirshfeld_spin": -0.01}, {"part": "Br", "count": 2, "distances_Å": {"Zr–Br": 2.531}, "Hirshfeld_charge_e": 0.16, "Hirshfeld_spin": 0.5}, {"part": "Br", "count": 2, "distances_Å": {"Zr–Br": 2.403}, "Hirshfeld_charge_e": 0.01, "Hirshfeld_spin": 0.0}], "angles_degrees": {"Br–Zr–Br": [71, 115, 116]}, "zero_point_energy_eV": 0.095, "harmonic_wavenumbers_cm⁻¹": "43 48 56 63 125 220 247 361 376", "atoms_Å": "Zr 0.000 0.000 0.000; Br -1.954 -0.135 -1.604; Br 2.157 0.368 -0.995; Br -1.454 2.056 0.270; Br -0.040 -1.552 1.835"}}, {"species": "ZrBr4⁻", "spin": "doublet", "⟨S²⟩_in_ωB97M-V": 0.75, "starts_relaxed": {"by the learned potential": 20, "by DFT": 8}, "in_ωB97X-D3(BJ)": {"parts": [{"part": "Zr", "count": 1, "Hirshfeld_charge_e": 0.28, "Hirshfeld_spin": 0.82}, {"part": "Br", "count": 4, "distances_Å": {"Zr–Br": 2.559}, "Hirshfeld_charge_e": -0.32, "Hirshfeld_spin": 0.04}], "angles_degrees": {"Br–Zr–Br": [102, 103, 124]}, "zero_point_energy_eV": 0.08, "harmonic_wavenumbers_cm⁻¹": "32 59 61 64 64 202 247 279 280", "atoms_Å": "Zr 0.000 0.000 0.000; Br -1.976 -1.126 -1.174; Br 2.376 0.090 -0.948; Br -0.692 2.465 0.022; Br 0.285 -1.437 2.099"}}], "notes_on_the_results": {"doubts": ["The singlet of ZrBr3⁻ lies too close to its triplet to be sure of its spin."]}, "run_times": ["ωB97X-D3(BJ) relaxations of a neutral species, with its vibrations, and its single points in four functionals and with spin–orbit coupling, and its ions at that structure, its Hartree–Fock orbitals and its dipole in small fields, in PySCF, 2 runs (4 to 5 atoms): 892 to 1,492 s each on 8 vCPUs (AMD EPYC).", "CCSD(T) in a quadruple-zeta basis, in PySCF, 12 runs (4 to 5 atoms): 103 to 2,575 s each on 16 vCPUs (AMD EPYC, Intel Xeon).", "search over the ions' shapes, conformers and spins, with the learned potential OrbMol-v2, 2 runs (4 to 5 atoms): 16 to 19 s each on 4 vCPUs (AMD EPYC).", "ωB97X-D3(BJ) relaxations of a cation, with its vibrations, and its single points in four functionals and with spin–orbit coupling, in PySCF, 2 runs (4 to 5 atoms): 656 to 1,853 s each on 8 vCPUs (AMD EPYC).", "ωB97X-D3(BJ) relaxations of an anion, with its vibrations, and its single points in four functionals and with spin–orbit coupling, in PySCF, 2 runs (4 to 5 atoms): 1,497 to 1,951 s each on 8 vCPUs (AMD EPYC, Intel Xeon).", "ωB97X-D3(BJ) relaxations of a neutral species, with its vibrations, and its single points in four functionals and with spin–orbit coupling, and its ions at that structure, its Hartree–Fock orbitals and its dipole in small fields, in PySCF (1 atoms): 18 s on 4 vCPUs (AMD EPYC).", "CCSD(T) in a quadruple-zeta basis, in PySCF, 3 runs (1 atoms): 13 to 16 s each on 4 vCPUs (AMD EPYC).", "ωB97X-D3(BJ) relaxations of a cation, with its vibrations, and its single points in four functionals and with spin–orbit coupling, in PySCF (1 atoms): 17 s on 4 vCPUs (AMD EPYC).", "ωB97X-D3(BJ) relaxations of an anion, with its vibrations, and its single points in four functionals and with spin–orbit coupling, in PySCF (1 atoms): 22 s on 4 vCPUs (AMD EPYC)."]}